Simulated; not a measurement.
{"formula": "BaSr3Zn", "space_group": "C2/m", "property": "plasma frequency and Fermi velocity", "method": {"name": "r²SCAN", "program": "The DFT code and BoltzTraP2 26.3.1", "known_error": "In our tests on 28 metals, its plasma frequencies missed the measured ones by 13% in the median and were mostly too high, most of all in the magnets Fe and FeSn, at 1.7 and 2.6 times the measured."}, "notes": ["BoltzTraP2 interpolated the bands from 865 irreducible k-points. The sums over the Fermi surface are at 300 K, without spin–orbit coupling. The plasma frequency is Drude's, unscreened. All electrons are taken to have one mean free path λ, which isn't calculated. Correlations that make electrons heavier are left out.", "These are the figures of the magnetic order that is given, and can change much with that order.", "The remaining notes are on the crystal's structure and ground state.", "r²SCAN can give a metal moments that are too large, or that the real one lacks, and can choose the wrong order."], "structure": {"cell": {"a": 13.582, "b": 10.259, "c": 9.105, "beta": 128.2}, "sites": [["Ba", "4i", 0.0724, 0, 0.2637], ["Sr", "4i", 0.4709, 0, 0.7061], ["Sr", "8j", 0.2208, 0.205, 0.7651], ["Zn", "4i", 0.2344, 0, 0.0746]], "relaxed_in": "r²SCAN", "starting_structure": "a calculated one from the Alexandria database"}, "values": {"plasma_frequency_eV": 1.53, "rms_fermi_velocity_1e5_m_per_s": 2.62, "resistivity_times_mean_free_path_1e-16_ohm_m2": 60.5, "lowest_plasma_frequency_eV": 1.26, "highest_plasma_frequency_eV": 1.73, "resistivity_times_mean_free_path_along_best_axis_1e-16_ohm_m2": 47.2, "resistivity_times_mean_free_path_along_worst_axis_1e-16_ohm_m2": 87.9, "spin_polarisation_of_current_percent": -57}, "ground_state": {"method": "r²SCAN", "program": "dft", "energy_above_hull_meV_per_atom": 46, "magnetic_order": "ferromagnetic"}, "notes_on_the_results": {"notes": ["The plasma frequency is 1.73 eV at 3° from a, 1.56 at 3° from the normal to the ab plane and 1.26 along b, with a root mean square of 1.53.", "The resistivity times λ is 47.2 × 10⁻¹⁶ Ω m² along a, 58.6 normal to the ab plane and 87.9 along b, with a harmonic mean of 60.5.", "The mean plasma frequency is 0.71 eV for the majority spin and 1.35 eV for the minority spin, which add in squares. In these sums the two spins have 0.24 and 0.41 states per eV and atom, with root-mean-square velocities of 2.00 and 2.93 × 10⁵ m/s. With one relaxation time, the current's spin polarisation is 57%, in favour of the minority spin."]}, "run_times": {"this_property": ["r²SCAN single point with band energies, 7 runs (10 atoms, 192 k-points, spin-polarised): from 43 s (bands at 55 k-points) to 2.6 min (bands at 320 k-points) on 16 vCPUs, summing to 14 min.", "BoltzTraP2, band interpolation and Boltzmann transport, 4 runs (10 atoms, 15 bands): from 3 s (55 irreducible k-points) to 6 s (865 irreducible k-points) on 4 vCPUs (Intel Xeon), summing to 15 s.", "Together these used 3.8 vCPU-hours."]}}